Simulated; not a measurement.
{"formula": "Zr3Pd4Bi2Sb2", "space_group": "I-42m", "property": "Seebeck coefficient against doping and temperature", "of": {"carriers": "electrons"}, "method": {"name": "Boltzmann equation at a constant relaxation time, on r²SCAN's bands with spin–orbit coupling", "program": "The DFT code and BoltzTraP2 26.3.1", "known_error": "In our tests on 18 doped crystals with gaps under 1 eV in r²SCAN, it missed 76 measured coefficients by 24 μV/K in the median, and nine in ten by under 100."}, "notes": ["BoltzTraP2 interpolated the bands from 191 k-points that symmetry leaves distinct, and misses further points near the edges by about 2 meV.", "In an intermetallic compound of a transition metal, HSE06 can make the gap far too wide.", "The undoped values hang on the gap, and the coefficient above all on the assumption that electrons and holes have the same relaxation time. At 300 K they hold only for a perfect crystal, since a real one's defects can outnumber so few carriers.", "Each mass is that of one parabolic band with as many electrons and the same conductivity or Seebeck coefficient. Those are of the electrons alone, and count the undoped crystal's own among them.", "The values without an axis are for grains of all orientations side by side.", "While one sign of carrier conducts, the coefficient depends on how the relaxation time changes with energy, and not on its length. The second set of values has scattering in proportion to the density of states, which in doped crystals missed measurements by more, nearly always falling short, and sometimes had the wrong sign.", "Doping only moves the Fermi level in the static crystal's bands, which is crude at 10²¹ per cm³. Phonon drag and polarons are left out, and whether the crystal can be so doped or so heated isn't calculated.", "The remaining notes are on the crystal's structure and ground state.", "Without spin–orbit coupling, the gap in r²SCAN of a compound of Pb, Bi or Po can be far wider than the real one, as it is in PbTe and Bi₂Te₃."], "caution": "Some of these results are doubtful; see the notes after them.", "values": {"net_doping_per_cm3": [1e+18, 1e+19, 1e+20, 1e+21], "seebeck_coefficient_microvolt_per_K": {"300 K": [-372, -186, -88, -59], "600 K": [-346, -329, -194, -106], "900 K": [-85, -274, -272, -141]}, "seebeck_coefficient_with_scattering_by_density_of_states_microvolt_per_K": {"300 K": [-312, -128, 12, -28], "600 K": [-357, -214, -49, -33], "900 K": [-190, -226, -113, -40]}, "seebeck_coefficient_by_axis_microvolt_per_K": {"a": {"300 K": [-367, -179, -66, -62], "600 K": [-295, -303, -168, -111], "900 K": [-8, -216, -255, -148]}, "c": {"300 K": [-407, -227, -148, -56], "600 K": [-553, -413, -250, -99], "900 K": [-358, -421, -304, -129]}}, "conductivity_over_relaxation_time_1e18_per_ohm_m_s": {"300 K": [0.074, 0.7, 4.6, 34], "600 K": [0.076, 0.52, 4.2, 33], "900 K": [0.46, 0.62, 3.8, 31]}, "conductivity_over_relaxation_time_by_axis_1e18_per_ohm_m_s": {"a": {"300 K": [0.096, 0.9, 5.1, 29], "600 K": [0.092, 0.6, 4.4, 29], "900 K": [0.54, 0.67, 3.7, 28]}, "c": {"300 K": [0.029, 0.3, 3.6, 46], "600 K": [0.046, 0.36, 4.0, 42], "900 K": [0.3, 0.52, 3.9, 37]}}, "undoped_seebeck_coefficient_microvolt_per_K": {"300 K": -178, "600 K": -54, "900 K": -53}, "undoped_seebeck_coefficient_with_scattering_by_density_of_states_microvolt_per_K": {"300 K": -708, "600 K": -314, "900 K": -178}, "undoped_seebeck_coefficient_by_axis_microvolt_per_K": {"a": {"300 K": -117, "600 K": 21, "900 K": 23}, "c": {"300 K": -812, "600 K": -499, "900 K": -340}}, "undoped_conductivity_over_relaxation_time_1e18_per_ohm_m_s": {"300 K": 0.00019, "600 K": 0.052, "900 K": 0.46}, "undoped_conductivity_over_relaxation_time_by_axis_1e18_per_ohm_m_s": {"a": {"300 K": 0.00026, "600 K": 0.066, "900 K": 0.54}, "c": {"300 K": 5.1e-05, "600 K": 0.022, "900 K": 0.29}}, "undoped_carriers_of_each_sign_per_cm3": {"300 K": 1600000000000000.0, "600 K": 5.6e+17, "900 K": 6.3e+18}, "fermi_level_above_the_conduction_band_bottom_eV": {"300 K": [-0.05, 0.02, 0.14, 0.33], "600 K": [-0.16, -0.05, 0.1, 0.31], "900 K": [-0.19, -0.13, 0.04, 0.28]}, "conductivity_mass_in_electron_masses": {"300 K": [0.38, 0.4, 0.61, 0.82], "600 K": [0.53, 0.54, 0.67, 0.85], "900 K": [0.69, 0.69, 0.75, 0.91]}, "seebeck_mass_in_electron_masses": {"300 K": [0.39, 0.39, 0.66, 2.0], "600 K": [0.62, 0.66, 0.98, 1.9], "900 K": [1.1, 1.1, 1.3, 1.9]}, "highest_power_factor_over_relaxation_time_1e10_W_per_m_K2_s": {"300 K": 12, "600 K": 37, "900 K": 61}, "doping_at_that_power_factor_per_cm3": {"300 K": 8e+20, "600 K": 1e+21, "900 K": 1e+21}, "seebeck_coefficient_at_that_power_factor_microvolt_per_K": {"300 K": -67, "600 K": -106, "900 K": -141}, "with_a_coefficient_of_at_least_100_microvolt_per_K": {"highest_power_factor_over_relaxation_time_1e10_W_per_m_K2_s": {"300 K": 2.6}, "doping_at_that_power_factor_per_cm3": {"300 K": 2e+19}, "seebeck_coefficient_at_that_power_factor_microvolt_per_K": {"300 K": -137}}, "gap_of_these_bands_eV": 0.48}, "structure": {"cell": {"a": 6.389, "c": 12.739}, "sites": [["Zr", "2a", 0, 0, 0], ["Zr", "4d", 0, 0.5, 0.25], ["Pd", "8i", 0.2383, 0.2383, 0.1331], ["Bi", "4c", 0, 0.5, 0], ["Sb", "4e", 0, 0, 0.2604]], "relaxed_in": "r²SCAN", "starting_structure": "a calculated one from the Open Quantum Materials Database"}, "ground_state": {"method": "r²SCAN", "program": "dft", "energy_above_hull_meV_per_atom": 0, "magnetic_order": "none"}, "notes_on_the_results": {"notes": ["The undoped crystal's own electrons and holes change the coefficient by 10 μV/K or more up to 10¹⁸ per cm³ at 600 K and up to 10¹⁹ at 900 K, and the second set's often at heavier doping and lower temperature too. Those values hang on the gap, and on giving electrons and holes the same relaxation time. HSE06 gives these bands a gap of 0.58 eV.", "The bands have a gap of 0.48 eV, against a gap of 0.50 eV without spin–orbit coupling.", "Within 0.3 eV of their bottom, the conduction bands have minima at the zone-boundary point k = (0, 0, 1) (one valley), at the zone-boundary point k = (0, 0, 1) (one valley, 0.19 eV higher) and at the zone-boundary point k = (0, 0, 1) (one valley, 0.26 eV higher). Here k is in the reciprocal axes of the conventional cell. Valleys with a barrier of under 15 meV between them count as one.", "The highest power factor is sought among the dopings of 10¹⁷ to 10²¹ per cm³ that give the coefficient the carriers' own sign, and leave the Fermi level within 0.5 eV of the gap. At 600 and 900 K it is still rising at one of those limits. At 300 K its coefficient is under 100 μV/K in size, so the carriers' own conduction of heat would leave a poor thermoelectric."]}, "run_times": {"this_property": ["r²SCAN+SOC single point with band energies, 3 runs (11 atoms, 75 k-points): from 24 s (bands at 20 k-points) to 61 s (bands at 108 k-points) on 16 vCPUs (AMD EPYC), summing to 2.4 min.", "BoltzTraP2, band interpolation and Boltzmann transport (11 atoms, 24 bands, 191 irreducible k-points): 7 s on 4 vCPUs (AMD EPYC).", "BoltzTraP2, band interpolation and search for valleys (11 atoms, 24 bands, 191 irreducible k-points): 3 s on 4 vCPUs (AMD EPYC).", "Together these used 39 vCPU-minutes."]}}